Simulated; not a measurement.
{"formula": "Ag2MgScF7", "space_group": "Imm2", "property": "second-order optical susceptibility", "method": {"name": "r²SCAN perturbation theory to third order, for the electrons at low frequency with the ions held", "program": "The DFT code, with our own scripts for the figures over directions", "known_error": "In our tests on 17 crystals with gaps over 1.5 eV in r²SCAN, a main entry was typically 15% from the one measured with infrared light and at worst 3 times it, in NaNO₂, and small entries were far rougher."}, "notes": ["The response has local fields but no excitons, and keeps r²SCAN's own gap, which is about 2.5 eV on its k-mesh, though a mesh can miss the band edges.", "d is half of χ⁽²⁾, in Voigt's notation with x, y and z along a, b and c. Symmetry, and Kleinman's at low frequency, gives the entries that aren't listed, and all change sign in the inverted crystal.", "A powder's d is Kurtz and Perry's root mean square over orientations, which ignores phase matching. The largest d is a size, without its sign.", "Miller's ratio is the powder's d over the cube of the mean linear susceptibility.", "The remaining notes are on the crystal's structure and ground state.", "r²SCAN puts Cu's and Ag's filled d levels too high, so such a compound's gap is typically 1 to 2 eV too narrow, and can close."], "caution": "Some of these results are doubtful; see the notes after them.", "structure": {"cell": {"a": 7.408, "b": 10.487, "c": 7.779}, "sites": [["Ag", "4c", 0.2431, 0, 0], ["Ag", "4d", 0, 0.2632, 0.2132], ["Mg", "4c", 0.2483, 0, 0.4644], ["Sc", "4d", 0, 0.2482, 0.7166], ["F", "2a", 0, 0, 0.3841], ["F", "2b", 0, 0.5, 0.0402], ["F", "4d", 0, 0.1535, 0.9452], ["F", "4d", 0, 0.349, 0.4921], ["F", "8e", 0.1983, 0.1325, 0.6393], ["F", "8e", 0.1995, 0.3674, 0.7884]], "relaxed_in": "r²SCAN", "starting_structure": "a calculated one from the Materials Cloud three-dimensional crystals database, as copied in the data set Massive Atomic Diversity"}, "values": {"powder_d_pm_per_V": 0.16, "largest_d_with_pump_and_harmonic_polarised_alike_pm_per_V": 0.23, "light_polarised_for_that_d": "at θ = 45° from z and φ = 90° from x", "d_pm_per_V": {"d33": 0.16, "d32": 0.16, "d31": 0.09}, "refractive_indices_for_light_polarised": {"along a": 1.587, "along b": 1.575, "along c": 1.57}, "miller_ratio_pm_per_V": 0.049}, "ground_state": {"method": "r²SCAN", "program": "dft", "energy_above_hull_meV_per_atom": 8, "magnetic_order": "none"}, "notes_on_the_results": {"notes": ["A polar vibration, at 19 cm⁻¹, is too near zero to tell whether the crystal would distort."]}, "run_times": {"this_property": ["r²SCAN DFPT Raman tensors and χ⁽²⁾ with their ground state (22 atoms, 3×3×3 k-mesh, further k-points of its own for the field's response): 2.8 min on 16 vCPUs (AMD EPYC)."]}}